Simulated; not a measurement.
{"formula": "Sr2AuGa3", "space_group": "P-6m2", "property": "magnetic moments under pressure", "method": {"name": "r²SCAN, from cells of slightly less and more volume with the shape and atoms relaxed, at 0 K", "program": "dft", "known_error": "In our tests of r²SCAN on three strongly magnetic metals, the net moment's fall with pressure was within 12% of the measured one in two of them, but three times too small in YFe₂, and in 29 crystals whose d ln m/d ln V was 1 or more, another meta-GGA found no magnetic order in half, and typically differed by a factor of two in the rest."}, "notes": ["The values leave out spin–orbit coupling."], "caution": "Some of these results are doubtful; see the notes after them.", "structure": {"cell": {"a": 4.403, "c": 9.223}, "sites": [["Sr", "2g", 0, 0, 0.2438], ["Au", "1c", "1/3", "2/3", 0], ["Ga", "1d", "1/3", "2/3", 0.5], ["Ga", "1e", "2/3", "1/3", 0], ["Ga", "1f", "2/3", "1/3", 0.5]], "relaxed_in": "r²SCAN", "starting_structure": "a calculated one, made by putting other elements into a structure from the Materials Project or the Crystallography Open Database and relaxing it with the learned potential PET-OMat"}, "values": {"log_moment_slope_with_log_volume": null, "hydrostatic_bulk_modulus_GPa": 44.5}, "ground_state": {"method": "r²SCAN", "program": "dft", "energy_above_hull_meV_per_atom": 31, "magnetic_order": "ferromagnetic", "kind_of_order_is_decided_in_this_method": false}, "notes_on_the_results": {"notes": ["With 2% less and more volume (steps of 0.02 in ln V), and the shape and atoms relaxed, in the same magnetic order, the pressure changes by +0.92 and −0.86 GPa, which is a bulk modulus of 44.5 GPa. Each 1% of volume changes a by 0.13% and c by 0.74%.", "The integral of the spin density's size, which is 0.12 μB per atom, changes by +0.27% when squeezed and by −4.53% when stretched. Those make no single slope, as where the spin state changes. The squeezed side alone gives a d ln m/d ln V of −0.14 and the stretched side −2.27, and neither counts as a result.", "The remaining notes are on the crystal's structure and ground state.", "Another structure of this formula, one from Alexandria in space group Pmm2, lies 11 meV per atom below the crystal.", "The magnetic order is undecided, since the lowest states are too close to rank with confidence. DFT often gives a metal weak moments that the real one lacks, so this one's may not be real."]}, "run_times": {"this_property": ["r²SCAN relaxation in a fixed cell, 7 runs (6 atoms, 726 k-points, spin-polarised): from 10 s to 33 s (both of those: 1 step) on 16 vCPUs, summing to 2.4 min."]}}